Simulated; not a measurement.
{"formula": "Sc2Au4Al3", "space_group": "Cmce", "property": "relaxed structure and formation energy", "method": {"name": "r²SCAN", "program": "our DFT code", "known_error": "On alloys and other crystals with few anions or none in our tests, it missed measured formation enthalpies by 0.05 eV per atom and volumes by 1.5% on average. Its competing phases and elements may have used any of our builds. Put on one zero, their energies agreed within 0.13 meV per atom in nine of ten, but about one magnetic run in fifty ended in another state."}, "notes": ["A learned potential took the relaxation's first steps, and DFT finished it. No distortion of lower symmetry was looked for, except any that an order of spins or orbitals brings, so the crystal may be unstable against one.", "The values with spin–orbit coupling rest on a further run, with no atom moved. All the others leave it out. In our tests on six compounds, our DFT code and VASP differed by 0.01 eV per atom on average in the coupling's effect on the formation energy.", "The hull is built from a list of measured and predicted phases of these elements, in the same method. Most of those were relaxed by a learned potential and then loosely by DFT, which in a few left the potential's cell as it was.", "In our tests the cohesive energies of 22 transition metals missed by 0.4 eV per atom on average, and a compound carries its elements' errors in proportion.", "The states at the Fermi level are averaged over about 0.1 eV.", "A label such as Au1 counts that element's sites, in the structure's order.", "The formation energy is relative to hcp Sc (ferromagnetic in r²SCAN, unlike the real metal; the moments lower that metal by about 40 meV per Sc atom), fcc Au and fcc Al.", "Our list of phases has no other structure of this formula, so none was compared."], "structure": {"cell": {"a": 5.641, "b": 15.358, "c": 7.427}, "sites": [["Sc", "8f", 0, 0.1008, 0.3982], ["Au", "8e", 0.25, 0.4378, 0.25], ["Au", "8f", 0, 0.1738, 0.0279], ["Al", "4a", 0, 0, 0], ["Al", "8e", 0.25, 0.2648, 0.25]], "relaxed_in": "r²SCAN", "before_relaxation": {"source": "a calculated one from the Alexandria database", "space_group": "Cmce", "cell": {"a": 5.671, "b": 15.445, "c": 7.513}, "sites": [["Sc", "8f", 0, 0.1007, 0.3979], ["Au", "8e", 0.25, 0.4379, 0.25], ["Au", "8f", 0, 0.1743, 0.0279], ["Al", "4a", 0, 0, 0], ["Al", "8e", 0.25, 0.2647, 0.25]]}}, "values": {"formation_energy_eV_per_atom": -0.681, "energy_above_hull_meV_per_atom": 46, "cohesive_energy_eV_per_atom": 4.29, "band_gap_eV": 0.0, "states_at_fermi_level_per_eV_per_atom": 0.36, "unenhanced_sommerfeld_coefficient_mJ_per_K2_per_mol_of_atoms": 0.86, "density_g_per_cm3": 9.9, "volume_Å3_per_atom": 17.87, "magnetic_order": "none", "formation_energy_with_spin_orbit_eV_per_atom": -0.715, "band_gap_with_spin_orbit_eV": 0.0, "states_at_fermi_level_with_spin_orbit_per_eV_per_atom": 0.36, "dimensions_of_bonding": 3, "is_polar": false, "nearest_neighbours_Å": {"Au–Al": 2.52, "Sc–Au": 2.97}, "neighbours": {"Sc": "8 Au (7 at 2.97 to 3.08 and 1 at 3.59 Å), 7 Al at 3.09 to 3.62 Å and 3 Sc (1 at 3.45 and 2 at 3.58 Å)", "Au1": "3 Al (2 at 2.52 and 1 at 2.66 Å), 4 Au (2 at 2.82 and 2 at 3.03 Å) and 4 Sc (2 at 3.03 and 2 at 3.08 Å)", "Au2": "5 Al (2 at 2.58, 2 at 2.67 and 1 at 2.68 Å), 4 Sc (1 at 2.97, 2 at 3.08 and 1 at 3.59 Å) and 2 Au at 3.03 Å", "Al1": "6 Au (4 at 2.52 and 2 at 2.68 Å) and 6 Sc (4 at 3.31 and 2 at 3.34 Å) [icosahedron]", "Al2": "5 Au (2 at 2.58, 1 at 2.66 and 2 at 2.67 Å), 2 Al at 2.82 Å and 4 Sc (2 at 3.09 and 2 at 3.62 Å)"}, "lowest_mixture_of_other_formulas": [{"formula": "AuAl2", "space_group": "Fm-3m", "share_of_atoms": 0.333, "formation_energy_eV_per_atom": -0.483, "structure_is_from": "the Materials Project"}, {"formula": "ScAu2", "space_group": "I4/mmm", "share_of_atoms": 0.333, "formation_energy_eV_per_atom": -0.874, "structure_is_from": "the Materials Project"}, {"formula": "ScAuAl", "space_group": "P-62c", "share_of_atoms": 0.333, "formation_energy_eV_per_atom": -0.824, "structure_is_from": "the Materials Project"}], "energy_above_that_mixture_meV_per_atom": 46}, "notes_on_the_results": {"notes": ["No lower state came from starting with parallel or opposed spins."]}, "run_times": {"relaxation_and_ground_state": ["The learned potential PET-MAD, first guess at the structure, which DFT may not use (18 atoms): 14 s on 4 vCPUs (Intel Xeon).", "Our DFT code, r²SCAN single point, 2 runs (18 atoms): 9 s (120 k-points, light settings) and 15 s (36 k-points, spin-polarised) on 4 vCPUs.", "Our DFT code, r²SCAN single point, 9 runs: from 9 s (18 atoms, 120 k-points, spin-polarised, light settings) to 49 s (36 atoms, 60 k-points, spin-polarised, light settings) on 16 vCPUs, summing to 3.2 min.", "Our DFT code, r²SCAN relaxation (18 atoms, 120 k-points, 5 steps): 10 s on 16 vCPUs (AMD EPYC).", "Our DFT code, r²SCAN single point with band energies (18 atoms, 160 k-points, bands at 134 k-points): 44 s on 16 vCPUs (Intel Xeon).", "Our DFT code, r²SCAN single point with density of states (18 atoms, 72 k-points, 576-point k-mesh for the density of states): 21 s on 16 vCPUs (Intel Xeon).", "Our DFT code, r²SCAN+SOC single point with density of states (18 atoms, 72 k-points, 576-point k-mesh for the density of states): 99 s on 16 vCPUs (Intel Xeon).", "Together these used 1.7 vCPU-hours."]}}